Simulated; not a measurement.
{"property": "migration barrier of a dopant or an impurity", "host": "Y2O3", "host_structure": "bixbyite", "guest": "Zr", "defect": "interstitial Zr", "charge": 4, "unpaired_electrons": 0, "choice_of_charge": "A rough first look in r²SCAN tried the charges +4, +3 and +2. This one was taken as the lowest of those over part of the gap. It needn't be the stable one at a given Fermi level.", "definition": "The highest point of the lowest path that was found on which the guest can travel without end in at least one direction, counted from the defect's lowest form (a form is a relaxed local minimum), at a fixed charge and spin. As for diffusion in equilibrium, the path needn't pass through that form, though a guest that starts there has to get out of it first. The guest may take a host atom's site while that atom stays beside it (within 3.3 Å for the lowest form, unless the path has a lower one, and about 4.7 Å on the way, or 0.3 Å more in the larger cell). It leaves out the energy to form the defect, and any trapping at others.", "method": "Plane-wave PAW DFT in our DFT code, on the host's r²SCAN lattice, with the supercell fixed and all atoms free. Forms were relaxed from many starts and joined by climbing-image elastic bands, in r²SCAN at 420 eV, in 80 sites with one mean-value k-point. The search then went on from its low forms and hops in 320 sites with the Γ point. In all it took 244 relaxations and 148 bands in r²SCAN. r²SCAN's barrier is from single points on the deciding structures, at 520 eV with one mean-value k-point. HSE06's adds to each of those the change from r²SCAN to HSE06 in the 80-site cell, where both relaxed the forms and the bands. HSE06 had no search of its own. The barrier has no spin polarisation. Single points at 420 eV, with the searches' k-points, then tested the lowest form and the highest saddle against r²SCAN's triplet and, if that lay under 2.5 eV above, against a start with opposite spins. Warnings about magnetism can come from those. A charged cell has a uniform background, and no correction, which would nearly cancel in a barrier. There is no zero-point, thermal, spin–orbit or added dispersion term.", "known_errors": "Against measured barriers of interstitials, r²SCAN missed 13 in covalent semiconductors, mostly silicon, by 0.11 eV on average (at worst 0.75 too low); 5 of H, Li and He in TiO₂, SnO₂ and In₂O₃ by 0.42 eV on average (at worst 1.15 too low); and 10 loosely measured ones, most in nitrides, by 0.43 eV on average (at worst 1.15 too low). HSE06 did about as well. None was of a halogen or in HfO₂, ZrO₂ or Al₂O₃, and a measured barrier can include trapping or be along a harder direction. The search can miss a lower form or path. A second one, with other random starts and twice the effort, moved 3 of 97 barriers by over 0.1 eV. VASP, on the same structures, came within 0.02 eV of 18 r²SCAN barriers of closed-shell defects in hosts with a gap, on average, and 0.11 at worst.", "doubts": ["Some of these results are doubtful; see the notes after them."], "migration_barrier_eV": {"r2SCAN": 1.77, "HSE06": 1.62}, "r2SCAN_barrier_is_for_travel": "in all three dimensions", "directions": {"about": "These are r²SCAN's as relaxed, and those by extent count from form A. Directions and planes are in the conventional cell, and stand for their equivalents, which together may span more dimensions than one path does. All but the lowest had a lighter search, and so are upper bounds.", "r2SCAN_barriers_by_extent_of_travel_eV": {"in all three dimensions": 1.77}, "if_it_never_rests_on_a_host_site": {"r2SCAN_barrier_eV": 1.71, "from_a_form_whose_r2SCAN_energy_is_eV": 0.06, "which_is": "Zr between the sites. Nearest to the guest are 6 O at 2.06 to 2.19 Å."}}, "path": {"about": "Structures and energies here are r²SCAN's as relaxed, before the final single points, and energies count from form A. A letter stands for all of a form's copies by symmetry, and a hop may be taken either way. Up to five of the lowest forms are listed, with those on the path. Other atoms than those named may lie well off their sites.", "forms": {"A": {"r2SCAN_energy_eV": 0.0, "is": "Zr 0.3 Å from a site of Y, with a displaced Y atom 2.9 Å from it. Nearest to the guest are 6 O at 1.99 to 2.31 Å."}, "B": {"r2SCAN_energy_eV": 0.06, "is": "Zr between the sites. Nearest to the guest are 6 O at 2.06 to 2.19 Å."}, "C": {"r2SCAN_energy_eV": 0.16, "is": "Zr 0.5 Å from a site of Y, with a displaced Y atom 2.9 Å from it. Nearest to the guest are 3 O at 2.00 to 2.01 Å and 3 O at 2.33 Å."}, "D": {"r2SCAN_energy_eV": 0.51, "is": "Zr between the sites, with a displaced Y atom 3.2 Å from it. Nearest to the guest are 5 O at 2.02 to 2.17 Å."}, "E": {"r2SCAN_energy_eV": 0.67, "is": "Zr between the sites. Nearest to the guest are 6 O at 2.10 Å."}, "F": {"r2SCAN_energy_eV": 0.86, "is": "Zr between the sites, with a displaced Y atom 3.4 Å from it. Nearest to the guest are 6 O at 2.03 to 2.22 Å."}, "G": {"r2SCAN_energy_eV": 0.93, "is": "Zr between the sites. Nearest to the guest are 4 O at 1.97 to 2.02 Å and 2 O at 2.40 to 2.41 Å."}}, "hops": [{"hop": 1, "between": ["F", "A"], "largest_moves": "Zr by 1.4 Å", "r2SCAN_energies_along_it_eV": [0.86, 1.21, 0.7, 0.14, 0.0]}, {"hop": 2, "between": ["G", "F"], "largest_moves": "Y by 1.7 Å and Zr by 0.7 Å", "r2SCAN_energies_along_it_eV": [0.93, 1.19, 1.41, 1.14, 0.86]}, {"hop": 3, "between": ["G", "D"], "largest_moves": "Zr by 1.7 Å and Y by 1.6 Å", "r2SCAN_energies_along_it_eV": [0.93, 1.2, 1.62, 1.77, 1.49, 1.12, 0.64, 0.51], "is_the_highest": true}, {"hop": 4, "between": ["D", "C"], "largest_moves": "O by 0.9 Å and Zr by 0.8 Å", "r2SCAN_energies_along_it_eV": [0.51, 0.77, 0.6, 0.27, 0.16]}], "a_sequence_of_hops_that_repeats": [1, 2, 3, 4, 4, 3, 2, 1], "at_the_highest_saddle": "Nearest to the guest are 5 O at 1.97 to 2.18 Å."}, "r2SCAN_as_relaxed_by_sites_in_the_supercell_eV": {"80": 2.28, "320": 1.77, "80, for the larger cell's form and saddle": 2.28}, "structures": {"about": "The cells are the host's r²SCAN ones. The atoms are those within 4.5 Å of the guest, in Å from it, as r²SCAN relaxed them. The saddle needn't lie beside the lowest form.", "space_group": "Ia-3 (206)", "conventional_cell_ang": [[10.609, 0.0, 0.0], [0.0, 10.609, 0.0], [0.0, 0.0, 10.609]], "supercell_ang": [[-10.609, 10.609, 10.609], [10.609, -10.609, 10.609], [10.609, 10.609, -10.609]], "lowest_form": ["Zr 0.00 0.00 0.00", "O 1.45 -1.24 -0.56", "O 1.03 1.47 -1.04", "O -1.32 -1.26 -1.01", "O 0.74 1.14 1.72", "O -1.67 1.49 -0.33", "O -1.28 -0.77 1.76", "Y -1.56 1.42 2.00", "Y 2.57 0.11 -2.16", "Y 0.21 -2.59 -2.14", "Y 2.48 2.44 0.55", "Y -2.85 0.15 -2.10", "Y -0.52 2.83 -2.09", "Y -2.81 -2.16 0.57", "O 1.00 -0.92 -3.43", "O -1.32 1.20 -3.38", "Y 2.52 -2.91 0.60", "Y 2.48 0.11 3.24", "O 3.49 -1.23 1.73", "Y -0.50 -2.54 3.25", "O 3.93 1.19 -0.70", "O 1.00 -4.11 -0.69", "O -4.26 -0.89 -0.67", "O -3.73 1.43 1.86", "O 1.10 -3.67 2.20", "O -1.77 -3.73 1.75"], "highest_saddle": ["Zr 0.00 0.00 0.00", "O 1.40 -0.22 -1.37", "O -1.37 -0.34 1.46", "O 1.04 1.51 0.91", "O -0.90 1.53 -1.10", "O -1.38 -1.02 -1.35", "O 0.90 -2.59 0.92", "Y -2.84 1.03 0.10", "Y -0.16 0.43 -3.02", "Y -0.71 -2.97 -0.59", "Y -0.35 1.25 2.84", "Y 3.06 0.84 -0.20", "O -1.77 2.48 1.37", "Y -0.25 3.49 -0.06", "O 0.76 -0.41 3.71", "O 3.61 -0.81 1.21", "O 0.99 -3.34 -1.89", "Y 2.54 -1.85 -2.52", "Y 2.37 -1.76 2.80", "O -1.87 -3.49 1.13", "Y -2.99 -1.86 2.25", "O -4.22 -0.33 0.98", "O 1.29 -0.79 -4.12", "O 4.16 -0.44 -1.65"]}, "notes_on_the_results": {"doubts": ["r²SCAN's barrier changed by -0.51 eV from the smaller supercell to the larger, so it may not be converged in the cell's size.", "In r²SCAN a form with the displaced host atom further from the guest, or the host further rearranged, lies up to 0.5 eV below the lowest compact form. It isn't the zero here, so the barrier may be too low by that much, or the defect may break up before it travels."]}, "warnings_in_any_run_including_those_set_aside": {"cutoff_below_recommended": "The cutoff of 420 eV is below the recommended 500 eV.", "changed_orbitals": "An atom's p, d or f electrons moved to other orbitals or atoms between two SCF runs.", "changed_spin": "The magnetic moment of an atom or the cell changed by 0.1 Bohr magnetons between two SCF runs.", "neb_end_point": "The last end point is at least 1.446 eV higher than another geometry on the same side of the energy maximum, so the barrier from this end point is underestimated.", "lost_moment": "An atom or the cell lost its initial magnetic moment."}, "run_times": ["a first look at one charge, with several r²SCAN relaxations side by side, in our DFT code (81 atoms): 254 s on 16 vCPUs (AMD EPYC).", "a stretch of the search, which is many r²SCAN relaxations and elastic bands, in our DFT code, 4 runs (81 to 321 atoms): 4,357 to 6,774 s each on 16 vCPUs (AMD EPYC, Intel Xeon).", "r²SCAN single point, in our DFT code, 2 runs (81 atoms): 22 s each on 16 vCPUs (AMD EPYC).", "r²SCAN single point, at the higher cutoff and on the finer mesh, in our DFT code, 4 runs (321 atoms): 159 to 181 s each on 16 vCPUs (AMD EPYC).", "relaxations in r²SCAN and then in HSE06, in our DFT code, 3 runs (81 atoms): 61 to 89 s each on 16 vCPUs (AMD EPYC).", "elastic bands in r²SCAN and then in HSE06, with their ends' relaxations, in our DFT code (81 atoms): 469 s on 16 vCPUs (AMD EPYC).", "HSE06 single point, in our DFT code (81 atoms): 58 s on 16 vCPUs (AMD EPYC).", "r²SCAN single points that test a closed shell against spin-polarised states, in our DFT code, 3 runs (81 to 321 atoms): 56 to 551 s each on 16 vCPUs (AMD EPYC)."]}